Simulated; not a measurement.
{"film": "amorphous In–Ga oxide (In:Ga = 1:2)", "defect": "one added H", "method": "Plane-wave PAW DFT in VASP 6.6.1, with the potentials In_d, Ga_d_GW, Zn, O and H, at 450 eV, in a periodic amorphous cell of about 72 metal atoms, made self-consistent at the one k-point (¼, ¼, ¼). Each run begins with a rough one in PBEsol, which in a charged cell gives a BRMIX warning, as it starts from neutral atoms. Every run is a single point at a structure that r²SCAN relaxed in our DFT code, in a cell that a learned potential had quenched. A defect's structure is a minimum from a search about one site. It needn't be the lowest there, nor its charge the stable one. The cell has one defect for about 100 O, and a uniform background cancels any charge. Its O are matched to the perfect film's by the least movement, which also names any vacant site, and a distance from the defect is from the nearest of that site and its H. r²SCAN and LAK are meta-GGAs, and HSE06 is a screened hybrid. A quadrupole coupling, as NMR sees it, is C_Q = eQV_zz/h, where V_zz is the largest principal value in size of the electric field gradient at the nucleus, with the atoms at rest and no spin. η is that tensor's asymmetry, from 0 to 1, and near 1 the sign of C_Q means little. Q is 2.85783 for ²H, −25.58 for ¹⁷O, 772 for ¹¹⁵In, 107 for ⁷¹Ga and 122 for ⁶⁷Zn, in mb (Pyykkö, Mol. Phys. 116, 1328, 2018), the last good to 8%. The cores are frozen, so their polarisation is left out. The atoms described are any H, any hydroxyl's O, the nearest metal to any H on metal and, where electrons are trapped, the nearby metal or pair of metals whose spheres gain most s electrons in r²SCAN. Beside an H, those must also match the metals that hold the electrons in our DFT code. If that leaves no O or no metal, the most changed one is added, which is that within 4 Å whose 1s level the defect moves most, up or down. In, Ga and Zn count as bonded to O within 2.65, 2.35 and 2.5 Å, and to H within 2.45, 2.2 and 2.25, and H to O within 1.3.", "film's_making": "The film is modelled by 8 cubic, periodic and stoichiometric cells of 180 atoms, with no surface and no hydrogen of their own. A learned potential cooled each from a melt, at 10 K/ps from 1,900 to 700 K, at no pressure. r²SCAN relaxed the cells to zero pressure, though a cube keeps a shear stress of about 1 GPa, and aged them: it put a vacancy (neutral, and +2) or a proton at each O, or a hydride beside each metal atom, relaxed, undid that and relaxed again, and kept any form that was over 0.04 eV lower with no O–O or metal–metal bond. A wider search can still find lower ones. A sputtered or ALD film isn't made so, and its structure may differ.", "known_errors": "Against PySCF's r²SCAN with all electrons in 11 small molecules, the gradients at In, Ga and Zn were on average 10 to 12% too small with the usual potentials, and 2 to 4% with semicore ones, which free the next s and p shells. With either they were about 4% too small at O, and 3% too large at H. In four cells of amorphous InGaZnO₄, semicore potentials raised In's by 10%, Ga's by 9% and Zn's by 4%. No value here is corrected for that. In five defects' cells with the usual potentials, a cutoff of 600 eV or four k-points moved an element's in r²SCAN by under 1% on average. No larger cell was tried, and no second code has repeated a film.", "lab_check": "Against seven measured couplings of Zn, Ga and O in crystalline oxides and hydroxides, r²SCAN's median miss was 20%, which misses our bar of 15%, LAK's 20% and HSE06's 18%. r²SCAN's were 20 to 26% too small at three Ga, 43% at the one Zn, and up to 17% too large at three O. With semicore potentials, which we tried afterwards, its median miss was 18%. We found none at In or H, or in a film.", "series": "Quadrupole couplings: added H atoms in amorphous In–Ga oxide (In:Ga = 1:2)", "cell": {"name": "cell 6, site 169", "atoms_with_no_defect": "In24 Ga48 O108", "side_Å": 13.07, "film's_density_g/cm³": 5.82}, "charge": "−1", "hydrogen_is": "a hydroxyl", "atoms_within_4_Å_of_the_defect_or_described_below,_by_their_numbers_in_this_cell,_xyz_in_Å": "H 180: 0.00 0.00 0.00; O 159: -0.22 -0.92 -0.27; O 83: 0.38 1.36 1.21; Ga 67: -0.26 -1.29 -2.05; Ga 39: 0.38 -2.10 1.32; O 82: -2.29 1.04 0.05; O 169: 2.27 0.91 -0.62; O 138: -0.98 -1.15 2.24; Ga 37: 2.24 0.95 1.27; Ga 58: -1.11 2.42 0.86; O 101: 0.85 -0.34 -3.08; In 2: -0.17 0.55 3.18; In 1: -2.87 -0.22 1.58; Ga 51: -2.87 0.44 -1.64; O 75: -2.10 -1.11 -2.38; In 0: 2.72 -2.03 -0.02; O 168: -1.73 1.65 -2.57; Ga 53: 2.06 2.05 -2.06; O 132: 1.88 0.09 3.04; O 149: -1.81 1.82 2.63; O 125: -0.80 -3.50 0.86; O 90: -0.38 -3.12 -2.33", "about_this_form": ["In r²SCAN this form's highest filled level lies over the conduction edge or within 0.3 eV of it, so in a larger cell the band may take its electrons.", "Its H is bonded as at charge +1, and metals nearby trap the two further electrons. Except in Ga-rich films with no In, such forms nearly always lie over their site's form at +1 in HSE06, even with the Fermi level at the conduction edge."], "nuclei": [{"nucleus": "²H of atom 180", "is": "a hydroxyl's H", "neighbours_(and_how_many_O_each_metal_has)": "nearest O at 0.981 and 1.86 Å; its O has Ga at 1.81 Å (4 O), Ga at 2.06 Å (4 O)", "C_Q_MHz": {"r²SCAN": 0.241, "LAK": 0.24, "HSE06": 0.243}, "η": {"r²SCAN": 0.09, "LAK": 0.09, "HSE06": 0.09}}, {"nucleus": "¹⁷O of atom 159", "is": "a hydroxyl's O", "neighbours_(and_how_many_O_each_metal_has)": "Ga at 1.81 Å (4 O), Ga at 2.06 Å (4 O); H at 0.981 Å", "from_the_defect_Å": 0.98, "in_the_perfect_film": "Ga at 1.86 Å (4 O), Ga at 1.86 Å (4 O), In at 2.11 Å (5 O)", "moved_from_there_Å": 1.18, "in_the_perfect_film_in_r²SCAN": {"C_Q_MHz": 5.4, "η": 0.68}, "C_Q_MHz": {"r²SCAN": 6.85, "LAK": 6.75, "HSE06": 7.1}, "η": {"r²SCAN": 0.75, "LAK": 0.84, "HSE06": 0.73}}, {"nucleus": "¹¹⁵In of atom 0", "is": "a metal with a share of the trapped electrons", "neighbours": "O at 2.11, 2.22, 2.31 and 2.45 Å; nearest metal Ga at 2.69 Å", "from_the_defect_Å": 3.39, "in_the_perfect_film": "O at 2.05, 2.11, 2.17, 2.17 and 2.24 Å; nearest metal Ga at 3.13 Å", "moved_from_there_Å": 0.15, "s_electrons_gained_in_r²SCAN": 0.21, "in_the_perfect_film_in_r²SCAN": {"C_Q_MHz": -282, "η": 0.89}, "C_Q_MHz": {"r²SCAN": -424, "LAK": -437, "HSE06": -457}, "η": {"r²SCAN": 0.17, "LAK": 0.15, "HSE06": 0.17}}], "other_atoms_within_4_Å": {"columns": "the atom (and its neighbours), its distance from the defect in Å, C_Q in MHz in the perfect film in r²SCAN, the same here in r²SCAN, LAK and HSE06, and η here in r²SCAN", "rows": ["O 83 (InGa2) 1.86 -5.72 -5.35 -5.10 -5.49 0.37", "Ga 67 (4 O) 2.43 19.9 19.5 19.6 20.2 0.80", "Ga 39 (4 O) 2.50 -9.6 -14.8 -16.2 -15.5 0.52", "O 82 (InGa2) 2.52 5.34 5.63 5.18 5.91 0.42", "O 169 (Ga3) 2.52 4.99 -4.50 -4.33 -4.60 0.98", "O 138 (In2Ga) 2.70 4.91 4.57 4.32 4.76 0.86", "Ga 37 (5 O) 2.74 22.1 20.8 21.0 21.5 0.18", "Ga 58 (5 O) 2.80 -26.0 -22.7 -22.9 -23.7 0.84", "O 101 (InGa2) 3.22 5.47 5.30 4.96 5.50 0.35", "In 2 (6 O) 3.23 127 145 144 152 0.72", "In 1 (6 O) 3.28 -248 -269 -266 -283 0.66", "Ga 51 (5 O) 3.34 -11.5 -12.2 -12.4 -12.7 0.51", "O 75 (Ga3) 3.36 5.34 4.87 4.57 5.03 0.62", "O 168 (InGa2) 3.51 5.82 5.75 5.30 6.01 0.23", "Ga 53 (4 O) 3.56 -27.9 -27.6 -27.8 -28.9 0.87", "O 132 (In2Ga2, was In2Ga) 3.58 -3.71 -3.37 -3.27 -3.44 0.45", "O 149 (In2Ga2) 3.68 3.94 3.67 3.54 3.74 0.94", "O 125 (InGa2) 3.69 5.50 5.76 5.31 6.00 0.40", "O 90 (In2Ga2) 3.91 2.01 2.58 2.44 2.70 0.15"]}, "run_times": ["r²SCAN ground state, with core levels and field gradients, in VASP, 2 runs (180 to 181 atoms): 451 to 742 s each on 16 vCPUs (Intel Xeon).", "LAK ground state, with core levels and field gradients, in VASP (181 atoms): 949 s on 16 vCPUs (AMD EPYC).", "HSE06 ground state, with core levels and field gradients, in VASP (181 atoms): 4,638 s on 16 vCPUs (Intel Xeon)."]}